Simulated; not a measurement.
{"formula": "TlMnICl2", "space_group": "P2_1/m", "property": "band gap", "method": {"name": "HSE06, without phonons or spin–orbit coupling, but for the values that name the coupling", "program": "dft", "known_error": "In our tests on 44 magnetic insulators of 3d metals, HSE06 missed the measured gap, mostly an edge of absorption, by 0.7 eV on average, and was usually too wide."}, "notes": ["Whether the gap is direct is judged in the zone of the magnetic cell, which is twice as large as the crystal's primitive cell and folds its bands.", "Excitations within a partly filled d shell can absorb light far below this gap.", "That is with the moments along c, and is only an estimate, since a magnet's band edges may be other states in the two methods.", "The remaining notes are on the crystal's structure and ground state.", "r²SCAN+U+rVV10 can choose the wrong magnetic order, or give one to a crystal that really has none."], "caution": "The crystal's structure or ground state is in some doubt; see the notes after the results.", "values": {"band_gap_eV": 4.12, "gap_type": "indirect", "least_direct_gap_eV": 4.23, "band_gap_with_spin_orbit_eV": 3.75, "sizes_of_the_largest_moments_within_atomic_spheres_μB": {"Mn": 4.33}}, "structure": {"cell": {"a": 8.469, "b": 5.193, "c": 7.205, "beta": 92.75}, "sites": [["Tl", "2e", 0.1581, 0.25, 0.2693], ["Mn", "2e", 0.4478, 0.25, 0.8055], ["I", "2e", 0.1264, 0.25, 0.7542], ["Cl", "2e", 0.5342, 0.25, 0.1368], ["Cl", "2e", 0.656, 0.25, 0.6051]], "relaxed_in": "r²SCAN+U+rVV10 (U = 1.7 eV on Mn)", "starting_structure": "a calculated one from the Alexandria database"}, "ground_state": {"method": "r²SCAN+U+rVV10", "program": "dft", "energy_above_hull_meV_per_atom": 79, "band_gap_eV": 3.63, "band_gap_with_spin_orbit_eV": 3.25, "magnetic_order": "antiferromagnetic"}, "notes_on_the_results": {"notes": ["The gap with spin–orbit coupling is HSE06's, less the 0.37 eV that the coupling takes from the gap in r²SCAN+U+rVV10 on this structure.", "The remaining notes are on the crystal's structure and ground state.", "The crystal's relaxation moved far from the starting structure.", "In its magnetic order, a distortion shifts atoms by up to 0.01 Å, which is averaged out in the structure that is given."]}, "run_times": {"this_property": ["HSE06 single point with band energies (20 atoms, 12 k-points, bands at 7 k-points, spin-polarised): 95 s on 32 vCPUs (Intel Xeon).", "PBEsol+U single point (20 atoms, 8 k-points, spin-polarised): 17 s on 4 vCPUs (Intel Xeon).", "HSE06 single point (20 atoms, 12 k-points, spin-polarised): 35 s on 32 vCPUs (Intel Xeon).", "Together these used 70 vCPU-minutes."]}}